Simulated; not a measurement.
{"material": "amorphous Si₆₂B₃₈ oxynitride with 54% N", "family": "silicate glasses and oxynitrides", "design": {"base": "B", "second": "Si", "second_percent": 62, "third": null, "third_percent": 0, "fourth": null, "fourth_percent": 0, "nitrogen": 54}, "nominal_atomic_percent": {"B": 15.67, "N": 31.73, "O": 27.03, "Si": 25.56}, "method": "The learned potential PET-MAD-S 1.6 cooled 6 melts of about 100 atoms (starting temperature 4000 to 4200 K) at 110 to 120 K/ps, with its pressure corrected to DFT's, to 45% of their starting temperature, and then to 300 K in a few ps. r²SCAN+rVV10 then relaxed each glass's atoms and volume at 0 K. Springs kept the hot anions from pairing. So fast a quench leaves more disorder than a real glass has, and the composition may really crystallise or unmix. VASP then calculated the cells in r²SCAN+rVV10 at one k-point, without spin. A cell counts as relaxed if no force is over 0.15 eV/Å. A learned potential proposes how the ions follow a strain or a field, and directions in which it slides are pinned. That can leave one cell's modulus a fifth too high. The moduli are Voigt's averages, an upper bound. Neighbours are counted within 1.32 times the cation's usual distance to its three nearest anions, and their means are over the cations. The mean bond length averages each kind of bond's median. The formation energy is from the elements' crystals and molecules, whose runs had their own cutoff and k-meshes, with no correction. The electrons' responses are plain r²SCAN's. The spectrum is of independent electrons on a finer mesh, with the empty bands raised by HSE06's shift. Tauc's line is fitted where α is 30,000 to 200,000 per cm, and no gap is given where it ends well below the cells' lowest transitions. The index is at 633 nm, from ε∞ in a finite field, with that spectrum's dispersion.", "check_against_measurements": {"summary": "Against measurements on dense films and bulk glasses of oxides and oxynitrides, this method's mean error, and its root-mean-square error in a change, were: density 1% low and 5% (45 cases); Young's modulus 18% low and 21% (29 cases); index 1% high and 3% (34 cases); dielectric constant κ 3% low and 37% (76 cases); Tauc gap 13% low and 23% (31 cases, and 1 with no value). Over amorphous materials of all sorts, they were 1% high and 2% for 50 bond lengths, and 1% high and 13% for 53 coordination numbers. No formation energy or thermal conductivity was compared.", "properties": {"density": {"bar": "met", "least_change_taken_as_resolved": "12%"}, "Young's modulus": {"bar": "missed, with an error in a change of 21% (23% among films), against a bar of 11% and 64% for predicting no change", "least_change_taken_as_resolved": "26%"}, "refractive index": {"bar": "missed, with an error in a change of 4.1% among films, against a bar of 3.5% and 19% for predicting no change", "least_change_taken_as_resolved": "7%"}, "dielectric constant κ": {"bar": "missed, with an error in a change of 37% (45% among films), against a bar of 15% and 90% for predicting no change", "least_change_taken_as_resolved": "57%"}, "Tauc gap": {"bar": "missed, with an error in a change of 23%, against a bar of 9% and 39% for predicting no change", "least_change_taken_as_resolved": "26%"}, "mean bond length": {"bar": "missed, with an error in a change of 2.7% among films, against a bar of 2% and 22% for predicting no change", "least_change_taken_as_resolved": "4%"}, "mean coordination number": {"bar": "missed, with an error in a change of 13% (15% among films), against a bar of 10% and 69% for predicting no change", "least_change_taken_as_resolved": "17%"}}}, "caution": "Some of these results are doubtful; see the notes after them.", "density_g_per_cm3": {"mean": 2.467, "standard_error": 0.057, "cells": 6}, "youngs_modulus_gpa": {"mean": 124.43, "standard_error": 8.427, "cells": 6}, "refractive_index": {"mean": 1.744, "standard_error": 0.024, "cells": 4}, "static_dielectric_constant": {"mean": 5.749, "standard_error": 0.245, "cells": 4}, "tauc_gap_ev": {"mean": 5.046, "standard_error": 0.314, "cells": 4}, "mean_coordination": {"mean": 3.587, "standard_error": 0.016, "cells": 6}, "mean_bond_length_angstrom": {"mean": 1.613, "standard_error": 0.002, "cells": 6}, "formation_energy_ev_per_atom": {"mean": -1.735, "standard_error": 0.013, "cells": 6}, "reuss_lower_bound_on_youngs_modulus_gpa": 112.78, "neighbours": {"B": {"N": {"number": 2.117, "median_distance_angstrom": 1.456}, "O": {"number": 0.798, "median_distance_angstrom": 1.376}}, "N": {"B": {"number": 1.047, "median_distance_angstrom": 1.456}, "Si": {"number": 1.889, "median_distance_angstrom": 1.736}}, "O": {"B": {"number": 0.463, "median_distance_angstrom": 1.376}, "Si": {"number": 1.562, "median_distance_angstrom": 1.631}}, "Si": {"N": {"number": 2.346, "median_distance_angstrom": 1.736}, "O": {"number": 1.654, "median_distance_angstrom": 1.631}}}, "spectrum": {"note": "Near and below the gap it includes the defect states that so fast a quench leaves.", "photon_energy_ev": [4.0, 4.5, 5.0, 5.5, 6.0, 6.5, 7.0, 7.5, 8.0], "epsilon_2": [0.003, 0.008, 0.07, 0.147, 0.282, 0.583, 0.919, 1.363, 1.807]}, "notes_on_the_results": {"known_limit": "Over the 6 cells of amorphous Si₆₂B₃₈ oxynitride with 54% N, 9 of the 94 B atoms have only two neighbours. The learned potential's fast quench often leaves such atoms, so boron's coordination here, and the properties that depend on it, needn't be a real glass's.", "remarks": ["HSE06's highest filled and lowest empty levels at Γ, which may be a defect's, lie 2.91, 5.03, 4.58, 4.98 eV apart in the cells. It puts the six levels on each side of the gap 0.95 eV further apart, on average, than r²SCAN does.", "Tauc's line is fitted to the cells' mean r²SCAN spectrum of independent electrons, raised by that much, where α is 30,000 to 200,000 cm⁻¹. α first reaches 10,000 cm⁻¹ at 5.20 eV and 100,000 cm⁻¹ at 6.60 eV.", "The cells' own indices are 1.730, 1.797, 1.762, 1.685, and those cells' mean density is 2.479 g/cm³."]}, "run_times": ["melt and quench on the learned potential PET-MAD-S 1.6 (with VASP's single points, to correct its pressure), 6 runs (97 to 102 atoms): 6,921 to 7,975 s each on 4 vCPUs (AMD EPYC).", "r²SCAN+rVV10 relaxation in VASP, 6 runs (97 to 102 atoms): 321 to 568 s each on 16 vCPUs (AMD EPYC, Intel Xeon).", "r²SCAN response to a field in VASP, 4 runs (97 to 102 atoms): 388 to 1,581 s each on 16 vCPUs (AMD EPYC, Intel Xeon).", "r²SCAN+rVV10 force constants in VASP, 4 runs (97 to 102 atoms): 354 to 628 s each on 16 vCPUs (AMD EPYC, Intel Xeon).", "r²SCAN+rVV10 elastic constants in VASP, 6 runs (97 to 102 atoms): 450 to 1,198 s each on 16 vCPUs (AMD EPYC, Intel Xeon).", "HSE06 levels in VASP, 4 runs (97 to 102 atoms): 54 to 188 s each on 16 vCPUs (AMD EPYC, Intel Xeon).", "r²SCAN optical spectrum in VASP, 4 runs (97 to 102 atoms): 356 to 721 s each on 16 vCPUs (AMD EPYC)."]}